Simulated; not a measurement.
{"title": "A matched pair for the selective deposition of HfO₂: HfCp₂Cl₂, with AcOH as the inhibitor, on Ru(0001) and on HfO₂", "precursor": "HfCp₂Cl₂ [dichlorobis(cyclopentadienyl)hafnium]", "inhibitor": "AcOH [acetic acid]", "co-reactant": "H₂O [water]", "series": ["Selective deposition: each precursor, after AcOH [acetic acid], on two surfaces. The first is bare Ru(0001), and the second is amorphous HfO₂ with 6.7 OH per nm²", "Selective deposition: HfCp₂Cl₂ [dichlorobis(cyclopentadienyl)hafnium], after each inhibitor, on two surfaces. The first is bare Ru(0001), and the second is amorphous HfO₂ with 6.7 OH per nm²"], "method": "Plane-wave PAW DFT, on periodic slabs. Learned potentials quenched any glass and proposed the poses and paths, and r²SCAN+rVV10 refined the lowest, so it gives the structures, bond lengths and charges. The other functionals' energies are single points on those structures, with hybrids only where the slab has a gap. A lower pose or path may exist, and only a few sorts of first reaction were searched. On a layer those were up to three sorts at what is left of the surface, and one attack on the inhibitor.", "known_errors": "Such calculations failed our test of whether they predict a measured selectivity. A kinetic rule, which we fixed beforehand, turned their energies into a call of growth on one surface, on the other, or with no selectivity. It was right for 22 of 50 published cases (44%), where always saying “no selectivity” is right for 25. Of the 25 selective cases it got 6 and had 3 backwards, and it called 9 of the other 25 selective. Where all the functionals agreed it was right for 19 of 38. On 24 further cases it got 11, as does that same guess. This tests the slabs, the energies and that rule together, and says nothing of any one energy's accuracy. The simpler comparisons of rates that are given here weren't tested themselves, and neither they nor the methods' agreement should be read as a forecast of whether or where a film grows. Each surface is one small, ideal patch, which is taken to stay as it is. A rate is that of the most reactive site that was found, however scarce, so a face with few such sites can seem as reactive as one with many. Steps, grain boundaries, dirt, later reactions, the precursor's decomposition in the gas and the growth of nuclei are left out, so a ratio of first steps' rates isn't a film's selectivity. This method's transition states missed our check against measurements: r²SCAN+rVV10 put 18 of 19, mostly of small molecules on silicon and metals, lower against the gas than experiments do, and was off by 0.38 eV on average (76% of their mean size, or 3.7 decades in a rate at 250 °C), and rev-vdW-DF2 by 0.30 eV (59%). A second check judged r²SCAN+rVV10's mean errors by pass marks that we fixed beforehand. Its measurements are mostly of small molecules, and its desorptions mostly of weakly bound ones, near 200 K. The 55 free-energy barriers to desorption from metals were 22% off, mostly too high, which passes, but is no better than guessing one value for all (rev-vdW-DF2 was 30% off, mostly too low, and misses). Without Au and Ag r²SCAN+rVV10's error is 32%, which would miss. The 31 on bare oxides and graphite were 18% off, which passes (rev-vdW-DF2 was 29% off, and misses). The 20 prefactors of desorption were 1.5 decades off, mostly too high, which only just passes, but is no better than guessing one value for all. The 16 free-energy barriers to a first reaction on metals were 26% off, mostly too low, which misses (rev-vdW-DF2 was 26% off, mostly too low, and misses). The 14 free-energy barriers to a layer's decomposition on metals were 51% off, mostly too high, which misses, and is no better than guessing one value for all (rev-vdW-DF2 was 50% off, and misses). The worst was four times too high, in a perfect layer that left its fragments no free site, and 3 more layers gave no value. The 10 chances that a precursor reacts at a collision were 4.2 decades off, too high in 8, which misses, and is no better than guessing one value for all (rev-vdW-DF2 was 4.0 decades off, too high in 8, and misses). About half of those references are our estimates from the dose that saturates a face, whereas the calculation is for its best site. The 12 chances that H₂ or CH₄ reacts at a collision with a metal were 1.6 decades off, too high in 12, which passes (rev-vdW-DF2 was 1.0 decades off, too high in 10, and passes). The 43 full layers' densities were 27% off, which misses. On metals the outcome was right for 42 of 43 molecules that react on heating, and 18 of 27 that leave whole, which misses. Another 5 of its slowest cases hadn't ended. No rate was checked for a precursor of Mo, Ru or Hf, on a native oxide, or for any precursor on a layer.", "definitions": "Energies are electronic ones, in eV, with no zero-point term. A binding energy, a top and a reaction energy count from the surface and the molecule apart, and are negative where they lie lower. A reaction's top is its highest saddle, or what stands in for one, and its products may lie higher still. Its barrier is that top above the whole molecule's bound state, as it's given. No barrier was searched between that state and the gas or a path's start, so the desorption barrier is taken as the binding's size. A reaction's values are those of the site where its path was followed, and its product may lie lower at another. A table of the fastest reaction's rates takes each method's own fastest at each temperature. But on a layer each reaction's way in from the gas was followed too, and gives the top where it's the harder step. A layer's loss counts from the intact layer, with any co-reactant apart. It's that of one of the better-held molecules, so a weaker one may go sooner, and the last ones later. A method that has no value for it is given r²SCAN+rVV10's in the fates. Those and the uptakes are a freshly dosed layer's, before any co-reactant. A star marks what is bound to the surface, and ·H a molecule or ligand that has taken up a hydrogen.", "rates": {"about": "Rates are by transition-state theory, from each named method's energies on r²SCAN+rVV10's structures, with a value for each temperature. The spread is the range of the methods' logarithms. rev-vdW-DF2 and optB88-vdW are close kin, so their agreement shows little. Gases are ideal, with their translation, rigid rotation, symmetry number and spin. Calculated vibrations are r²SCAN+rVV10's harmonic ones, of the whole molecule and of the surface's light atoms that it engages. A small imaginary one counts as real, and any under 50 cm⁻¹ is raised to that. Estimated vibrations come from a rule of ours, which turns a gas's rigid motions into soft vibrations and is fitted to calculated ones, so their prefactors are only typical ones. On 919 calculated states, most of them outside that fit, it misses the free energy's thermal part by 12% on average (about 13-fold in a rate at 280 °C), and by far more with bulky ligands, so it's shifted to match a like calculated state where there is one. For a bulky precursor that is bonded or reacting on an insulator's layer, that shift instead comes from fits of ours to how tightly its structure is held, made on about 4,000 calculated states. With each face left out in turn, they miss those states' thermal part by 5% on average (about threefold in a rate at 250 °C). They're less sure in the most crowded states, and at a top that is no saddle. On a conductor's layer the same fits are used, and are less sure, since they were made on insulators. They're corrected there by half of their mean miss on the clean face, for that precursor or else for others. Every site is taken to cover 0.2 nm², to match the calculated one, to ignore its neighbours and to trap each molecule that strikes it while it's empty. Desorption follows from that by detailed balance. “At once” marks a constant over kT/h, about 10¹³ s⁻¹, where this theory fails and no spread is given. A reaction's rate is how fast an unreacted site is converted for good, if that were its only reaction. A product can fall back until its by-product leaves, or until a further step uses it up, which is assumed to take a second. Only the time that a site spends unreacted is counted, so a rate can exceed that step's. A reaction with no barrier, whose product lies below the bound molecule, is taken straight from the gas, with no wait as that molecule, so its rate is an upper limit. A layer's group that leaves as a molecule counts as lost only once it's in the gas. An H atom that splits off an arriving molecule on a metal is assumed not to return. The rate includes the wait for a molecule, so it can't exceed the collisions, and methods that all reach that limit may still differ on the barrier. Tunnelling, other conformers and a weakly bound molecule's free gliding are left out, so the spread isn't the whole error. These are single steps on an ideal face, and not rates of growth.", "celsius": [150, 250, 350], "pressures_Pa": {"precursor": 10, "inhibitor": 100, "co-reactant": 100}}, "surfaces": {"Ru(0001)": {"is": "bare Ru(0001)", "work_function_eV": {"r²SCAN+rVV10": 5.15}}, "HfO₂": {"is": "amorphous HfO₂ with 6.7 OH per nm²", "note": "This is one patch of 1.2 nm² of one glass, whose sites differ from each other and from other patches'.", "slab's_band_edges_from_the_vacuum_eV": {"r²SCAN+rVV10": {"highest_filled": -5.69}, "HSE06-D3(BJ)": {"highest_filled": -6.39, "lowest_empty": -1.07}}}}, "precursor_on_the_clean_surfaces": {"HfO₂": {"cell": "1.19 nm², 105 atoms before the gas, 1×1 k-points and 540 eV", "whole_molecule": {"held_by": "1 hydrogen bond between its Cl and the face's H", "shortest_distances_Å": {"its Cl to the face's H": 2.49}, "bader_charge_of_the_bound_molecule_e": 0.0, "binding_energy_eV": {"r²SCAN+rVV10": -1.34, "rev-vdW-DF2": -1.17, "HSE06-D3(BJ)": -1.7, "ωB97M-V": -1.51}, "vibrations": "calculated", "desorption": {"log10_prefactor_per_second_at_250_C": 17.6, "log10_rate_constant_per_second": {"r²SCAN+rVV10": [2.9, 5.8], "rev-vdW-DF2": [5.0, 7.4, 9.0], "optB88-vdW": [1.0, 4.2, 6.3], "HSE06-D3(BJ)": [-1.3, 2.3, 4.8], "ωB97M-V": [0.9, 6.3]}}}, "fastest_reaction_by_r²SCAN+rVV10_at_250_C": {"equation": "O–H* + HfCp₂Cl₂ → O–Hf(C₅H₅)₂Cl* + HCl", "sort": "exchange of its Cl with the face's O–H", "lengths_at_its_top_Å": {"O–H, parting": 2.23, "H–Cl, forming": 1.3, "Hf–O, forming": 1.94}, "reaction_energy_with_the_by_product_in_the_gas_eV": {"r²SCAN+rVV10": -0.27, "rev-vdW-DF2": -0.13, "optB88-vdW": -0.38, "HSE06-D3(BJ)": -0.49, "ωB97M-V": -0.35, "spread": "0.36 eV (133%)"}, "desorption_barrier_of_the_by_product_eV": {"r²SCAN+rVV10": 0.51, "rev-vdW-DF2": 0.46, "optB88-vdW": 0.53, "HSE06-D3(BJ)": 0.53, "ωB97M-V": 0.43, "spread": "0.10 eV (20%)"}, "vibrations": "calculated", "log10_prefactor_per_second_at_250_C": 13.4}, "other_reactions": [{"equation": "HfCp₂Cl₂ → Hf(C₅H₅)₂Cl* + Cl*", "doubts": ["Some of these results are doubtful; see the notes after them."], "r²SCAN+rVV10": {"reaction_energy_eV": -1.45}, "notes_on_the_results": {"doubts": ["At 250 °C its product mostly falls back.", "Another proposed path, which might be lower, came to nothing in DFT."]}}, {"equation": "O–H* + HfCp₂Cl₂ → O–Hf(C₅H₅)Cl₂* + CpH", "r²SCAN+rVV10": {"reaction_energy_with_the_by_product_in_the_gas_eV": -1.41}}, {"equation": "HfCp₂Cl₂ → HfC₁₀H₁₀Cl* + Cl*", "doubts": ["Some of these results are doubtful; see the notes after them."], "r²SCAN+rVV10": {"reaction_energy_eV": -1.44}, "notes_on_the_results": {"doubts": ["At 250 °C its product mostly falls back.", "One of its bonds parts where no saddle was located, so its saddle is that of another stage."]}}]}}, "inhibitor_on_the_clean_surfaces": {"Ru(0001)": {"cell": "1.01 nm², 64 atoms before the gas, 3×3 k-points and 540 eV", "whole_molecule": {"held_by": "1 bond between its O and the face's Ru", "shortest_distances_Å": {"its O to the face's Ru": 2.15}, "its_most_stretched_bond": "O–H, by 4%", "bader_charge_of_the_bound_molecule_e": -0.04, "binding_energy_eV": {"r²SCAN+rVV10": -1.11, "rev-vdW-DF2": -0.92, "optB88-vdW": -0.95, "spread": "0.19 eV (17%)"}, "vibrations": "calculated", "desorption": {"log10_prefactor_per_second_at_250_C": 16.7, "log10_rate_constant_per_second": {"r²SCAN+rVV10": [4.2, 8.2], "rev-vdW-DF2": [6.4, 8.4, 9.7], "optB88-vdW": [6.1, 8.1, 9.5]}}}, "fastest_reaction_by_r²SCAN+rVV10_at_250_C": {"equation": "AcOH → OAc* + H*, by O–H scission", "doubts": ["Some of these results are doubtful; see the notes after them."], "sort": "scission of its O–H bond", "lengths_at_its_top_Å": {"O–H, parting": 1.25}, "bader_charge_of_the_gas's_atoms_at_its_end_e": -0.89, "reaction_energy_eV": {"r²SCAN+rVV10": -2.26, "rev-vdW-DF2": -1.93, "optB88-vdW": -1.94, "spread": "0.33 eV (15%)"}, "vibrations": "calculated and estimated", "log10_prefactor_per_second_at_250_C": 12.8, "notes_on_the_results": {"doubts": ["Its reaction energy is that of a lower form of the product, to which no way was calculated."]}}, "other_reactions": [{"equation": "AcOH → C₂H₃O₂* + H*, by C–H scission", "doubts": ["Some of these results are doubtful; see the notes after them."], "r²SCAN+rVV10": {"reaction_energy_eV": -1.68}, "notes_on_the_results": {"doubts": ["Its reaction energy is that of a lower form of the product, to which no way was calculated."]}}]}, "HfO₂": {"cell": "1.19 nm², 105 atoms before the gas, 1×1 k-points and 540 eV", "whole_molecule": {"held_by": "1 bond between its O and the face's Hf and 1 hydrogen bond between its H and the face's O", "shortest_distances_Å": {"its O to the face's Hf": 2.34, "its H to the face's O": 1.51}, "its_most_stretched_bond": "O–H, by 7%", "bader_charge_of_the_bound_molecule_e": -0.03, "binding_energy_eV": {"r²SCAN+rVV10": -1.33, "rev-vdW-DF2": -1.14, "optB88-vdW": -1.29, "HSE06-D3(BJ)": -1.31, "ωB97M-V": -1.31, "spread": "0.19 eV (14%)"}, "vibrations": "calculated", "desorption": {"log10_prefactor_per_second_at_250_C": 17.5, "log10_rate_constant_per_second": {"r²SCAN+rVV10": [2.5, 7.3], "rev-vdW-DF2": [4.8, 7.2], "optB88-vdW": [3.0, 5.8], "HSE06-D3(BJ)": [2.8, 5.6, 7.5], "ωB97M-V": [2.7, 5.6, 7.5]}}}, "fastest_reaction_by_r²SCAN+rVV10_at_250_C": {"equation": "OH* + AcOH → OAc* + H₂O", "sort": "condensation of its O–H with the face's O–H group", "lengths_at_its_top_Å": {"O–H, parting": 1.2, "H–O, forming": 1.23, "Hf–O, forming": 2.49}, "reaction_energy_with_the_by_product_in_the_gas_eV": {"r²SCAN+rVV10": -0.66, "rev-vdW-DF2": -0.55, "optB88-vdW": -0.63, "HSE06-D3(BJ)": -0.63, "ωB97M-V": -0.67, "spread": "0.12 eV (18%)"}, "desorption_barrier_of_the_by_product_eV": {"r²SCAN+rVV10": 0.53, "rev-vdW-DF2": 0.41, "optB88-vdW": 0.46, "HSE06-D3(BJ)": 0.51, "ωB97M-V": 0.46, "spread": "0.12 eV (23%)"}, "vibrations": "calculated and estimated", "log10_prefactor_per_second_at_250_C": 13.1}, "other_reactions": [{"equation": "AcOH → OAc* + H*, by O–H scission", "r²SCAN+rVV10": {"reaction_energy_eV": -1.57}, "notes_on_the_results": {"doubts": ["No barrier was found.", "At 250 °C its product mostly falls back."]}}]}}, "inhibitor_layers": {"Ru(0001)": {"form": "a layer of C₂H₃O₂ from AcOH, held by O–Ru bonds (AcOH → C₂H₃O₂* + ½ H₂)", "molecules_in_the_cell": 12, "molecules_per_nm2": 7.6, "height_Å": 4.6, "bonds_to_the_face": {"O–Ru": {"for_each_molecule": 2.0, "mean_Å": 2.08}}, "share_of_the_face_hidden_from_above": 0.99, "widest_opening_from_above_Å": 0.4, "energy_of_adding_the_first_eV": {"r²SCAN+rVV10": -1.55, "rev-vdW-DF2": -1.35, "optB88-vdW": -1.44, "spread": "0.20 eV (13%)"}, "loss_by_heat": {"equation": "C₂H₃O₂* → C₂H₃O* + O*", "doubts": ["An acid's layer on a metal may also decompose by C–H scission, which wasn't searched, and so may go far sooner than this.", "Some of these results are doubtful; see the notes after them."], "reaction_energy_eV": {"r²SCAN+rVV10": 2.07, "rev-vdW-DF2": 2.01, "optB88-vdW": 2.04, "spread": "0.06 eV (3%)"}, "vibrations": "calculated and estimated", "log10_rate_of_crossing_its_top_per_molecule_per_second": {"r²SCAN+rVV10": [-19.1, -12.9, -8.7], "rev-vdW-DF2": [-18.3, -12.3, -8.2], "optB88-vdW": [-19.3, -13.0, -8.8], "spread": [1.0, 0.7, 0.6]}, "notes_on_the_results": {"doubts": ["By r²SCAN+rVV10 at 250 °C its product mostly falls back, so its rate of crossing is an upper limit on its decomposing by this path.", "In C₂H₃O₂* → C₂H₃O* + O* nothing was followed to the gas. Its products lie where the path ended, which may be far above their lowest places. So the molecule may decompose nearly as fast as it crosses that top."]}}, "loss_by_H₂O": {"equation": "C₂H₃O₂* + H₂O → AcOH + OH*", "doubts": ["Some of these results are doubtful; see the notes after them."], "note": "In r²SCAN+rVV10 its top is crossed far faster than this, and the rate is set by the escape of what leaves.", "reaction_energy_with_the_by_product_adsorbed_eV": {"r²SCAN+rVV10": 0.48, "rev-vdW-DF2": 0.65, "optB88-vdW": 0.63, "spread": "0.17 eV (35%)"}, "reaction_energy_with_the_by_product_in_the_gas_eV": {"r²SCAN+rVV10": 1.57, "rev-vdW-DF2": 1.38}, "vibrations": "calculated", "log10_rate_per_molecule_per_second": {"r²SCAN+rVV10": [-10.6, -7.1, -4.7], "rev-vdW-DF2": [-8.4, -5.7, -4.3], "optB88-vdW": [-9.8, -6.5, -4.5], "spread": [2.2, 0.4]}, "notes_on_the_results": {"doubts": ["This is of H₂O's binding. The face has rearranged under the bound molecule, in that 1 of its Ru–O bonds parted. The binding includes that, and no barrier to it was searched for."]}}}, "HfO₂": {"height_Å": 2.2, "bonds_to_the_face": {"C–Hf": {"for_each_molecule": 0.2, "mean_Å": 2.74}, "O–Hf": {"for_each_molecule": 2.4, "mean_Å": 2.26}}, "share_of_the_face_hidden_from_above": 0.95, "energy_of_adding_the_first_eV": {"r²SCAN+rVV10": -0.66, "rev-vdW-DF2": -0.55, "optB88-vdW": -0.63, "HSE06-D3(BJ)": -0.63, "ωB97M-V": -0.67, "spread": "0.12 eV (18%)"}, "loss_by_H₂O": {"equation": "C₂H₃O₂* + H₂O → AcOH + OH*", "doubts": ["Where a top has no imaginary vibration, its softest one is taken as the reaction's.", "Some of these results are doubtful; see the notes after them."], "reaction_energy_with_the_by_product_in_the_gas_eV": {"r²SCAN+rVV10": 0.88, "rev-vdW-DF2": 0.72, "optB88-vdW": 0.86, "ωB97M-V": 0.97}, "vibrations": "calculated", "log10_rate_per_molecule_per_second": {"r²SCAN+rVV10": [-5.6, -4.2, -3.2], "rev-vdW-DF2": [-6.4, -4.9, -3.8], "optB88-vdW": [-5.7, -4.3, -3.3], "HSE06-D3(BJ)": [-6.5, -5.0, -3.9], "ωB97M-V": [-6.0, -4.5, -3.5], "spread": [0.9, 0.7]}, "notes_on_the_results": {"doubts": ["Another proposed path, which might be lower, came to nothing in DFT.", "Its top has no imaginary vibration among the atoms that were moved, so it's very flat, or needs more of the face to move.", "The layer is crowded, in that its weakest molecule gains 0.8 eV less than a lone one in r²SCAN+rVV10. Any one molecule's loss can relieve that, so a fast loss may only thin the layer."]}}, "notes_on_the_results": {"doubts": ["At 200 °C, with the inhibitor at 100 Pa and what it gives off at 0.1 Pa, this layer's free energy is about 0.3 eV a cell above that of a layer of 7 molecules, by r²SCAN+rVV10 and a lone molecule's thermal terms. So it would fill only with more of the inhibitor, or less of that gas."]}}}, "precursor_on_a_full_layer": {"Ru(0001)": {"cell": "1.57 nm², with 184 atoms in the slab and its layer, 2×2 k-points and a cutoff of 540 eV", "not_searched": ["The clean face's reaction HfCp₂Cl₂ → Hf(C₅H₅)Cl₂* + C₅H₅* wasn't searched here."], "whole_molecule": {"held_by": "no bond or hydrogen bond, going by distances", "shortest_distances_Å": {"its Cl to an inhibitor's H": 2.95}, "height_of_its_Hf_above_the_undisturbed_layer's_highest_heavy_atom_Å": 4.3, "bader_charge_of_the_bound_molecule_e": 0.0, "binding_energy_eV": {"r²SCAN+rVV10": -0.47, "rev-vdW-DF2": -0.39, "optB88-vdW": -0.6, "spread": "0.21 eV (45%)"}, "vibrations": "estimated", "desorption": {"log10_rate_constant_per_second": {"r²SCAN+rVV10": ["at once", "at once", "at once"], "rev-vdW-DF2": ["at once", "at once", "at once"], "optB88-vdW": [11.8, 13.0, "at once"]}}}}, "HfO₂": {"cell": "1.19 nm², with 145 atoms in the slab and its layer, 1×1 k-points and a cutoff of 540 eV", "not_searched": ["The layer leaves no site for exchange of its Cl with the face's O–H.", "The layer leaves no site for exchange of its C₅H₅ with the face's O–H.", "The clean face's reaction HfCp₂Cl₂ → HfC₁₀H₁₀Cl* + Cl* wasn't searched here.", "The clean face's reaction HfCp₂Cl₂ → Hf(C₅H₅)₂Cl* + Cl* wasn't searched here."], "whole_molecule": {"held_by": "no bond or hydrogen bond, going by distances", "shortest_distances_Å": {"its Cl to an inhibitor's H": 2.66}, "bader_charge_of_the_bound_molecule_e": 0.01, "binding_energy_eV": {"r²SCAN+rVV10": -0.92, "rev-vdW-DF2": -0.83, "optB88-vdW": -1.14, "HSE06-D3(BJ)": -0.98, "ωB97M-V": -1.06, "spread": "0.31 eV (34%)"}, "vibrations": "estimated", "desorption": {"log10_prefactor_per_second_at_250_C": 17.6, "log10_rate_constant_per_second": {"r²SCAN+rVV10": [8.0, 9.9, 11.1], "rev-vdW-DF2": [9.1, 11.8], "optB88-vdW": [7.8, 9.3], "HSE06-D3(BJ)": [7.3, 9.3, 10.6], "ωB97M-V": [6.3, 8.5, 9.9]}}}, "fastest_reaction_by_r²SCAN+rVV10_at_250_C": {"equation": "[C₂H₃O₂]* + HfCp₂Cl₂ → Cl* + [C₂H₃O₂]Hf(C₅H₅)₂Cl*, where the inhibitor's group is in square brackets", "doubts": ["Some of these results are doubtful; see the notes after them."], "sort": "an attack at the O that anchors the inhibitor, with a ligand going to the face's Hf", "lengths_at_its_top_Å": {"Hf–Cl, parting": 2.49, "Hf–O, forming": 2.89, "Cl–Hf, forming": 3.14}, "vibrations": "estimated", "log10_prefactor_per_second_at_250_C": 11.4, "notes_on_the_results": {"doubts": ["By r²SCAN+rVV10 at 250 °C its product mostly falls back, so its rate rests on the assumed further step, and would be higher if that is quicker.", "Its saddle wasn't followed down to the reactants and the products.", "Other bonds changed too, or an inhibitor was pushed up, and the energies include that."]}}}}, "precursor_on_a_layer_with_one_molecule_missing": {"Ru(0001)": {"cell": "1.57 nm², with 177 atoms in the slab and its layer, 2×2 k-points and a cutoff of 540 eV", "not_searched": ["The clean face's reaction HfCp₂Cl₂ → Hf(C₅H₅)Cl₂* + C₅H₅* wasn't searched here."], "whole_molecule": {"held_by": "no bond or hydrogen bond, going by distances", "shortest_distances_Å": {"its Cl to an inhibitor's H": 2.54}, "height_of_its_Hf_above_the_undisturbed_layer's_highest_heavy_atom_Å": 3.4, "bader_charge_of_the_bound_molecule_e": 0.02, "binding_energy_eV": {"r²SCAN+rVV10": -0.49, "rev-vdW-DF2": -0.4, "optB88-vdW": -0.64, "spread": "0.24 eV (49%)"}, "vibrations": "estimated", "desorption": {"log10_rate_constant_per_second": {"r²SCAN+rVV10": ["at once", "at once", "at once"], "rev-vdW-DF2": ["at once", "at once", "at once"], "optB88-vdW": [11.3, 12.5, "at once"]}}}, "fastest_reaction_by_r²SCAN+rVV10_at_250_C": {"equation": "HfCp₂Cl₂ → Hf(C₅H₅)₂Cl* + Cl*", "doubts": ["Some of these results are doubtful; see the notes after them."], "sort": "scission of its Hf–Cl bond", "lengths_at_its_top_Å": {"Hf–Cl, parting": 3.3}, "reaction_energy_eV": {"r²SCAN+rVV10": -0.2, "rev-vdW-DF2": 0.08, "optB88-vdW": -0.08, "spread": "0.28 eV (140%)"}, "vibrations": "estimated", "log10_prefactor_per_second_at_250_C": 11.4, "notes_on_the_results": {"doubts": ["Its saddle wasn't followed down to the reactants and the products.", "Its product has a HfC₁₀H₁₀Cl with no bond to the face or the layer. Whether that would stay wasn't calculated."]}}, "other_reactions": [{"equation": "HfCp₂Cl₂ → C₁₀H₉Cl₂Hf* + H*, by C–H scission", "r²SCAN+rVV10": {"reaction_energy_eV": 1.79}}]}, "HfO₂": {"cell": "1.19 nm², with 140 atoms in the slab and its layer, 1×1 k-points and a cutoff of 540 eV", "not_searched": ["The clean face's reaction HfCp₂Cl₂ → HfC₁₀H₁₀Cl* + Cl* wasn't searched here.", "The clean face's reaction HfCp₂Cl₂ → Hf(C₅H₅)₂Cl* + Cl* wasn't searched here."], "whole_molecule": {"held_by": "no bond or hydrogen bond, going by distances", "shortest_distances_Å": {"its H to an inhibitor's O": 2.19}, "height_of_its_Hf_above_the_undisturbed_layer's_highest_heavy_atom_Å": 2.3, "bader_charge_of_the_bound_molecule_e": 0.0, "binding_energy_eV": {"r²SCAN+rVV10": -0.76, "rev-vdW-DF2": -0.68, "optB88-vdW": -0.97, "HSE06-D3(BJ)": -0.82, "ωB97M-V": -0.88, "spread": "0.29 eV (38%)"}, "vibrations": "estimated", "desorption": {"log10_prefactor_per_second_at_250_C": 17.6, "log10_rate_constant_per_second": {"r²SCAN+rVV10": [9.9, 11.4, 12.4], "rev-vdW-DF2": [10.9, 12.2, 13.1], "optB88-vdW": [7.5, 9.4], "HSE06-D3(BJ)": [9.2, 10.8, 11.9], "ωB97M-V": [8.5, 10.3, 11.4]}}}, "other_reactions": [{"equation": "O–H* + HfCp₂Cl₂ → O–Hf(C₅H₅)₂Cl* + HCl", "doubts": ["Some of these results are doubtful; see the notes after them."], "r²SCAN+rVV10": {"reaction_energy_with_the_by_product_in_the_gas_eV": 0.37}, "notes_on_the_results": {"doubts": ["Its saddle wasn't followed down to the reactants and the products.", "The search drew one of the face's own O atoms 2.8 Å up, and the energies include that. No barrier to that was calculated.", "The search drew one of the face's own O atoms 2.6 Å up in the products, and the energies include that. No barrier to that was calculated.", "Other bonds changed too, or an inhibitor was pushed up, and the energies include that."]}}, {"equation": "[C₂H₃O₂]* + HfCp₂Cl₂ → Cl* + [C₂H₃O₂]Hf(C₅H₅)₂Cl*, where the inhibitor's group is in square brackets", "doubts": ["Some of these results are doubtful; see the notes after them."], "r²SCAN+rVV10": {"reaction_energy_eV": 0.28}, "notes_on_the_results": {"doubts": ["At 250 °C its product mostly falls back.", "Its saddle wasn't followed down to the reactants and the products.", "Other bonds changed too, or an inhibitor was pushed up, and the energies include that."]}}], "notes_on_the_results": {"doubts": ["The precursor binds less strongly here than on the full layer. That layer's pose was tried here too, less the missing molecule, and did worse than there."]}}}, "comparison": {"about": "These are calculated steps on ideal slabs, and no forecast of whether or where a film grows, even where the methods agree. A rule that we built on such steps called 22 of 50 published cases of selective deposition rightly (44%), where always saying “no selectivity” gets 25. What follows comes from the same states as the rates above. The precursor's uptake is how often an empty site gains it for at least a second. Where the bound molecule stays that long, every collision is assumed to count, less any that a calculated saddle before that state turns back. Otherwise it's the collisions times the chance of its likeliest reaction that leaves its central atom there. It has a range where a product can fall back or carry that atom off, or where the whole molecule, if it ignored its neighbours, would fill most sites but leaves within a second, as the further step that uses that state up takes a second or no time. Where r²SCAN+rVV10 has a by-product leave within that second, its calculated exit is the further step, and gives no range. By our own criterion the inhibitor stays where a lone molecule takes the layer's form within 100 s at 100 Pa, and then can't return to the gas within a second. A form that loses an H to a metal, or an acidic one to a bare metallic nitride's N or a metal's adsorbed O (whose hop to the metal is assumed), stays instead unless it's over 0.2 eV uphill in free energy, with that H adsorbed or gone as H₂ at 0.1 Pa, and always where we lack the H's energy. The layer is then taken to be complete, unless heat removes one of its molecules, or takes one over the top of a scission on a metal (other than a β hydrogen's), within a second, which may only thin it, and the precursor then has no rate. Nor has it where a form that wouldn't last crosses such a top, or loses one of two fragments other than H, sooner than it returns to the gas. Otherwise, where no form stays the surface is taken to be clean, though a few molecules may still break there, and where only another form does, whose layer wasn't calculated, the precursor has no rate. A layer is full by our own cut-off on what a further molecule gains, and a missing molecule's site is as it was before the inhibitor came. Further bonds, cross-links and reactions of a molecule's leftover ligands are left out, and only a few sorts of loss were searched. A form that has given off a by-product is assumed not to return, though on a hydroxylated oxide it might, by taking a neighbouring OH's proton.", "the_inhibitor's_fate": {"Ru(0001)": {"note": "These leave out a possible way of decomposing, which wasn't searched.", "r²SCAN+rVV10": ["stays", "stays", "stays"], "rev-vdW-DF2": ["stays", "stays", "stays"], "optB88-vdW": ["stays", "stays", "stays"]}, "HfO₂": {"note": "These leave out its decomposition, which has no calculated rate.", "r²SCAN+rVV10": ["stays but may not fill its layer", "stays but may not fill its layer", "stays but may not fill its layer"], "rev-vdW-DF2": ["stays but may not fill its layer", "stays but may not fill its layer", "stays but may not fill its layer"], "optB88-vdW": ["stays", "stays", "stays"], "HSE06-D3(BJ)": ["stays but may not fill its layer", "stays but may not fill its layer", "stays but may not fill its layer"], "ωB97M-V": ["stays but may not fill its layer", "stays but may not fill its layer", "stays"]}}, "log10_of_the_precursor's_uptake_on_Ru(0001)_over_that_on_HfO₂": {"without the inhibitor": {"r²SCAN+rVV10": [0.0, 0.1, 0.4], "rev-vdW-DF2": [0.8, 1.3, 1.7], "optB88-vdW": [0.0, 0.0, 0.1], "spread": [0.8, 1.3, 1.6]}}, "at_250_C": {"the inhibitor": "By r²SCAN+rVV10, on Ru(0001) the inhibitor stays, and on HfO₂ it stays but may not fill its layer. On Ru(0001) the layer may decompose far sooner than calculated, by a scission that wasn't searched. On HfO₂ the full layer's free energy is about 0.3 eV a cell above that of 7 of its 8 molecules, with its by-product at 0.1 Pa, so it may not fill. On HfO₂ no rate is given for the layer's loss by heat. The film's own surface is like HfO₂, so in this model further doses of the inhibitor would fare on the film as they do there.", "without the inhibitor": "By r²SCAN+rVV10, on Ru(0001) the precursor binds by 2.1 eV and stays, and is assumed to be taken up at every collision, which is an upper limit, as any barrier on its way in is left out. On HfO₂ the precursor is taken up by reacting (O–H* + HfCp₂Cl₂ → O–Hf(C₅H₅)₂Cl* + HCl), at about 10^4 s⁻¹. Its calculated uptake is within tenfold on the two by r²SCAN+rVV10 and optB88-vdW, but at least tenfold faster on Ru(0001) by rev-vdW-DF2. It's over 1 s⁻¹ on both by all 3 methods."}}, "run_times": {"about": "Measured hours of all the calculations that this pair draws on, most of which other records share. A card is a GPU.", "programs": ["dft", "dft", "PET-MAD-S 1.6.0", "dft-python", "simple-dftd3 1.7"], "r²SCAN+rVV10": {"core_hours": 2248.26, "card_hours": 0.62}, "rev-vdW-DF2": {"core_hours": 280.84}, "optB88-vdW": {"core_hours": 275.2}, "HSE06-D3(BJ)": {"core_hours": 70.99, "card_hours": 0.3}, "ωB97M-V": {"core_hours": 250.9, "card_hours": 0.65}, "searches, and other runs": {"core_hours": 964.96, "card_hours": 0.44}}}